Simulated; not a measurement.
{"formula": "La6C3F2", "space_group": "C2/m", "property": "plasma frequency and Fermi velocity", "method": {"name": "r²SCAN", "program": "The DFT code and BoltzTraP2 26.3.1", "known_error": "In our tests on 28 metals, its plasma frequencies missed the measured ones by 13% in the median and were mostly too high, most of all in the magnets Fe and FeSn, at 1.7 and 2.6 times the measured."}, "notes": ["BoltzTraP2 interpolated the bands from 654 irreducible k-points. The sums over the Fermi surface are at 300 K, without spin–orbit coupling. The plasma frequency is Drude's, unscreened. All electrons are taken to have one mean free path λ, which isn't calculated. Correlations that make electrons heavier are left out.", "These are the figures of the magnetic order that is given, and can change much with that order."], "caution": "The crystal's structure or ground state is in some doubt; see the notes after the results.", "structure": {"cell": {"a": 6.582, "b": 11.386, "c": 6.735, "beta": 109.07}, "sites": [["La", "4i", 0.2528, 0, 0.7759], ["La", "8j", 0.2401, 0.1693, 0.2276], ["C", "2a", 0, 0, 0], ["C", "4g", 0, 0.331, 0], ["F", "4h", 0, 0.166, 0.5]], "relaxed_in": "r²SCAN", "starting_structure": "a calculated one from the Alexandria database"}, "values": {"plasma_frequency_eV": 3.35, "rms_fermi_velocity_1e5_m_per_s": 4.63, "resistivity_times_mean_free_path_1e-16_ohm_m2": 21.0, "lowest_plasma_frequency_eV": 2.63, "highest_plasma_frequency_eV": 3.68, "resistivity_times_mean_free_path_along_best_axis_1e-16_ohm_m2": 17.6, "resistivity_times_mean_free_path_along_worst_axis_1e-16_ohm_m2": 33.2, "spin_polarisation_of_current_percent": -5}, "ground_state": {"method": "r²SCAN", "program": "dft", "energy_above_hull_meV_per_atom": 11, "magnetic_order": "ferromagnetic", "kind_of_order_is_decided_in_this_method": false}, "notes_on_the_results": {"notes": ["The plasma frequency is 3.68 eV at 6° from a, 3.63 along b and 2.63 at 6° from the normal to the ab plane, with a root mean square of 3.35.", "The resistivity times λ is 17.6 × 10⁻¹⁶ Ω m² at 4° from a, 17.8 along b and 33.2 at 4° from the normal to the ab plane, with a harmonic mean of 21.0.", "The mean plasma frequency is 2.31 eV for the majority spin and 2.42 eV for the minority spin, which add in squares. In these sums the two spins have 0.22 and 0.22 states per eV and atom, with root-mean-square velocities of 4.53 and 4.73 × 10⁵ m/s. With one relaxation time, the current's spin polarisation is 5%, in favour of the minority spin.", "The remaining notes are on the crystal's structure and ground state.", "The magnetic order is undecided, since a rougher run with opposed spins, which are slight within the atomic spheres, ended near or below parallel spins and wasn't followed up. DFT often gives a metal weak moments that the real one lacks, so this one's may not be real."]}, "run_times": {"this_property": ["r²SCAN single point with band energies, 5 runs (11 atoms, 448 k-points, spin-polarised): from 33 s (bands at 94 k-points) to 71 s (bands at 654 k-points) on 16 vCPUs (AMD EPYC), summing to 4.4 min.", "BoltzTraP2, band interpolation and Boltzmann transport, 3 runs (11 atoms, 11 bands): from 4 s (94 irreducible k-points) to 6 s (654 irreducible k-points) on 4 vCPUs (AMD EPYC), summing to 14 s.", "Together these used 71 vCPU-minutes."]}}